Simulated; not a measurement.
{"property": "core-level binding energies and their shifts (XPS)", "surface": "AlN(10-10), with one NH₂ on each top Al and one H on each top N", "species": "GaMe3 (trimethylgallium), adsorbed whole. Its Ga is bonded to 1 N of the surface.", "structure_from": "r²SCAN+rVV10 in our DFT code relaxed it, after a search with a learned potential. It's the lowest structure found in which the adsorbate stays whole, and its reactions, which may lead lower, weren't searched for. In that functional it lies at -1.08 eV from the clean slab and the free adsorbate.", "series": ["Core levels after adsorption of the compounds MMe3 on AlN(10-10), with one NH₂ on each top Al and one H on each top N, changing the central atom M", "Core levels after adsorption of GaMe3 on AlN(10-10), changing how the surface is ended"], "slab": "The slab was cut from the bulk crystal, with 4 bilayers and the same ending on its back. That and the lowest 2 bilayers are held. The best arrangements from annealing with the learned potential PET-MAD-S were at most 0.01 eV lower in DFT. Here its cell has 48 Al, 60 N, 45 H, Ga and 3 C in all, on 0.93 nm², which makes 1.08 of the added species per nm².", "definition": "A binding energy is the energy that takes one electron out of that atom's core shell, with the other electrons relaxed and the nuclei held, as in the main line of an X-ray photoelectron spectrum (XPS). It counts from the clean face's vacuum level, with the substrate's own lines held where they are on the clean face, as spectra are aligned in practice. A measured spectrum counts from the sample's Fermi level, and so lies several eV lower, so it's the distances between the lines here, the substrate's included, that compare with one. A shift is this line less the other, so that a positive one is a higher binding energy. Its initial-state part is the change in the depth of the shell's Kohn–Sham level without a hole, and its final-state part is the rest, which is negative where the hole is better screened. Satellites, multiplets and vibrations are left out.", "method": "Plane-wave PAW DFT in VASP 6.6.1, in r²SCAN, HSE06 and PBEsol, all on that one structure, with a cutoff of 450 eV, real-space projectors, Gaussian smearing of 0.05 eV, the Γ point, and the Coulomb kernel cut off across the vacuum. The PAW files are Al_GW, N_GW, H, Ga_d and C. Each energy is the difference of two self-consistent total energies, with and without the hole (ΔSCF). The hole is spherical and has no spin, and the rest of the core is frozen. The runs have no spin. The electron leaves the slab. Our own classical correction turns the thin slab, with a hole in every cell, into a thick solid with one hole. It treats the hole as a charge in a layered dielectric (after Komsa and Pasquarello, Phys. Rev. Lett. 110, 095505, 2013), whose permittivity is the slab's own answer to a field in r²SCAN. With a hole the bands' fillings are held, with few or no empty bands, so VASP's warnings of too few bands and of their order are expected. The energy is minimised until a step gains under 3 meV, or for at most 16 steps (twice, if those still gain over 30), in PBEsol from the ground state's orbitals, and then in each other functional from the last one's. That aims at the state which grows out of the ground state, though where the hole pulls an empty level down, electrons can drift into it. Charges are Bader's, from critic2, and count the hole's own. They're only a rough guide to a shift, since a hole makes its atom's basin swell, and the border between two atoms of one element moves easily. So a species' gain of Bader electrons overstates what the hole draws from the slab, most of all where its atom is bonded to the surface. A bond here is a distance within about 0.4 Å of the sum of two covalent radii.", "scale": "The calculation gives only differences, so each functional is made to match one measured line of each element, which no shift depends on: Ga 2p3/2 at 1116.4 eV from the Fermi level in gallium (as given by the X-Ray Data Booklet), with HSE06 made to match r²SCAN on GaMe3 gas instead; C 1s at 290.84 eV in CH4 gas (as given by Wang and Chong, 2025); N 1s at 405.52 eV in NH3 gas (as given by Jana and Herbert, 2023); Al 2p3/2 at 72.7 eV from the Fermi level in aluminium (as given by Preobrajenski et al., 2021), with HSE06 made to match r²SCAN on AlCl3 gas instead. ", "known_errors": "Our lab check was on OH, water and small molecules on oxides, half of them on TiO₂. r²SCAN missed 14 measured shifts between two lines of one element in one sample by 0.30 eV on average, or 11% of their mean size (HSE06 by 0.31 eV and PBEsol by 0.29 eV), and by 1.1 at most, and had the right sign in 14 of the 14 of 0.2 eV or more. It missed 4 distances between lines of unlike elements by 0.34 eV on average, or 0.16% (HSE06 by 0.26 eV and PBEsol by 0.53 eV), and by 0.5 at most. That met our own marks. It had no case like this one, with such a species on this sort of substrate, so these values' errors may be larger. The scale of Ga and Al is set in a metallic crystal, and carries over to other materials less well. On such scales r²SCAN's binding energies of gases were off from measurements by -0.1 to +0.1 eV for Sn, -1.2 to -0.3 eV for Ti, -1.1 to -0.3 eV for Cr, +0.3 to +0.4 eV for Fe and +0.2 to +0.9 eV for Co (at most 0.3%), and no other element was tested. A distance between such a line and another element's has that error too, and shifts between like compounds should be surer. On the molecules by which we chose the PAW files, r²SCAN's shifts differed on average from those of all-electron PySCF, whose whole core relaxes, by 0.04 eV for Ga (2%; 4 molecules; 0.29 eV in the final-state part alone), 0.05 eV for C (1%; 10 molecules; 0.03 eV in the final-state part alone), 0.04 eV for N (1%; 8 molecules; 0.02 eV in the final-state part alone) and 0.15 eV for Al (6%; 6 molecules; 0.09 eV in the final-state part alone). In tests on a few insulators and semiconductors, a line moved by 0.03 eV on average and 0.16 at most with the holes twice as far apart, at the same coverage (21 holes, in PBEsol); by 0.03 eV on average and 0.10 at most with a thicker slab (9 holes, in PBEsol); by 0.01 eV on average and 0.08 at most with a finer k-mesh (15 holes, in PBEsol); by 0.03 eV on average and 0.13 at most with a cutoff of 600 eV and exact projectors (9 holes, in r²SCAN). Between our thin slabs of one compound, the distance of the substrate's own lines from each other varies by up to about 0.4 eV (0.7 in SrTiO₃). No shift of a surface species from a free molecule was checked against measurements, and such a one also has the error of the face's vacuum level. The lines are for this coverage, and include the field of the species in the other cells. In three PBEsol tests outside metals, a quarter of the coverage moved a line by 0.14 to 0.37 eV, or 14 to 27% of the species' change to the vacuum level. A line also depends on its structure: bonds 0.02 Å shorter moved one molecule's Hf 4f by 0.22 eV.", "substrate": {"about": "Its own lines are of a hole on one atom near the clean slab's middle, which is only 6 Å under its outermost atoms, moved by their initial-state shifts to the mean of that element's atoms there.", "binding_energy_eV": {"Al 2p3/2": {"r²SCAN": 77.44, "HSE06": 77.36, "PBEsol": 77.21}, "N 1s": {"r²SCAN": 400.87, "HSE06": 400.94, "PBEsol": 400.94}}, "electronic_permittivity_in_the_slab's_middle_in_r²SCAN": 4.1, "change_of_the_vacuum_level_from_the_clean_face's_in_r²SCAN_eV": 0.97}, "lines": [{"line": "Ga 2p3/2", "atom": "Ga1", "which_is": "Ga in GaMe3, bonded to 3 C, and to N of the surface", "atoms_like_it_with_itself": 1, "bond_lengths_ang": {"C": [1.98, 2.0, 2.0], "surface N": [2.14]}, "height_over_the_clean_face's_outermost_heavy_atom_ang": 1.9, "binding_energy_eV": {"r²SCAN": 1120.23, "HSE06": 1120.22, "PBEsol": 1120.1}, "shifts": [{"from": "free GaMe3's Ga bonded to 3 C", "eV": {"r²SCAN": -2.93, "HSE06": -2.94, "PBEsol": -2.97}, "initial-state_part_in_r²SCAN_eV": -1.65, "final-state_part_in_r²SCAN_eV": -1.28}], "in_r²SCAN": {"bader_charge_without_and_with_the_hole_e": [1.32, 1.58], "species'_gain_of_bader_electrons_with_the_hole": 0.18, "correction_for_the_hole's_images_already_included_eV": 4.28}}, {"line": "C 1s", "atom": "C2", "which_is": "C in GaMe3, bonded to 3 H and Ga", "atoms_like_it_with_itself": 1, "bond_lengths_ang": {"H": [1.09, 1.09, 1.09], "Ga": [1.98]}, "height_over_the_clean_face's_outermost_heavy_atom_ang": 3.2, "binding_energy_eV": {"r²SCAN": 287.38, "HSE06": 287.4, "PBEsol": 287.44}, "shifts": [{"from": "free GaMe3's C bonded to 3 H and Ga", "eV": {"r²SCAN": -2.19, "HSE06": -2.2, "PBEsol": -2.24}, "initial-state_part_in_r²SCAN_eV": -1.26, "final-state_part_in_r²SCAN_eV": -0.93}], "in_r²SCAN": {"bader_charge_without_and_with_the_hole_e": [-0.42, -1.21], "species'_gain_of_bader_electrons_with_the_hole": 0.1, "correction_for_the_hole's_images_already_included_eV": 4.53}}, {"line": "C 1s", "atom": "C3", "which_is": "C in GaMe3, bonded to 3 H and Ga", "atoms_like_it_with_itself": 2, "bond_lengths_ang": {"H": [1.09, 1.09, 1.09], "Ga": [2.0]}, "height_over_the_clean_face's_outermost_heavy_atom_ang": 1.7, "binding_energy_eV": {"r²SCAN": 287.46, "HSE06": 287.47, "PBEsol": 287.51}, "shifts": [{"from": "free GaMe3's C bonded to 3 H and Ga", "eV": {"r²SCAN": -2.11, "HSE06": -2.12, "PBEsol": -2.16}, "initial-state_part_in_r²SCAN_eV": -0.89, "final-state_part_in_r²SCAN_eV": -1.22}], "in_r²SCAN": {"bader_charge_without_and_with_the_hole_e": [-0.39, -1.2], "species'_gain_of_bader_electrons_with_the_hole": 0.12, "correction_for_the_hole's_images_already_included_eV": 4.25}}, {"line": "N 1s", "atom": "N4", "which_is": "surface N bonded to 2 H and Al, and to Ga of the species", "atoms_like_it_with_itself": 1, "bond_lengths_ang": {"H": [1.02, 1.02], "Al": [1.89], "species Ga": [2.14]}, "hydrogen_bonds": ["donated to N, 2.33 Å from the H", "donated to N, 2.33 Å from the H"], "height_over_the_clean_face's_outermost_heavy_atom_ang": 0.1, "binding_energy_eV": {"r²SCAN": 402.55, "HSE06": 402.58, "PBEsol": 402.49}, "shifts": [{"from": "the substrate's own line", "eV": {"r²SCAN": 1.68, "HSE06": 1.64, "PBEsol": 1.55}, "initial-state_part_in_r²SCAN_eV": 0.85, "final-state_part_in_r²SCAN_eV": 0.83}], "in_r²SCAN": {"bader_charge_without_and_with_the_hole_e": [-1.58, -1.42], "correction_for_the_hole's_images_already_included_eV": 4.02}}], "agreement_of_the_functionals": {"shifts_whose_sign_they_agree_on": 4, "shifts_whose_sign_they_disagree_on": 0, "their_mean_span": "0.07 eV, or 3% of the shifts' mean size"}, "clean_face's_top_atoms'_binding_energies_in_r²SCAN_eV": ["N bonded to 2 H and Al, 0.0 Å deep: 401.86", "N bonded to H and 3 Al, 1.8 Å deep: 401.85", "N bonded to 4 Al, 2.7 Å deep: 400.91"], "structure": {"about": "In Å, with z along the outward normal. The atoms with lines are numbered, and the rest of the species and the slab's nearest atoms follow.", "cell_ang": [[10.556, 0.0, 0.0], [-4.685, 8.773, 0.0], [0.0, 0.0, 28.0]], "atoms": ["Ga1 0.00 0.00 0.00", "C2 0.70 -1.31 1.30", "C3 -1.98 0.23 -0.13", "N4 0.55 -1.05 -1.79", "H -2.25 0.43 -1.17", "H -2.25 1.12 0.44", "H -2.58 -0.60 0.24", "H 0.52 -0.98 2.33", "H 1.78 -1.46 1.19", "H 0.21 -2.29 1.19", "C 0.90 1.78 -0.14", "H 1.93 1.81 0.23", "H 0.89 2.11 -1.18", "H 0.32 2.50 0.44", "H 1.55 -1.18 -1.59", "H 0.10 -1.94 -1.59", "Al 0.29 -0.56 -3.59", "H 0.98 4.10 -1.29", "H 6.59 1.46 -1.28", "H 2.02 2.86 -2.72", "H -3.51 -0.10 -2.72", "H 2.67 0.45 -1.16", "H -1.88 -1.96 -1.16", "H -0.81 1.51 -2.76", "H 1.61 -3.03 -2.74", "H -2.54 2.98 -1.32", "H -1.08 3.76 -1.32", "N 2.15 2.56 -3.69", "N -3.33 -0.36 -3.69", "N 0.89 4.97 -1.80", "N 5.92 2.02 -1.80", "N -1.75 3.26 -1.89", "N 3.35 0.27 -1.89", "N -2.10 -2.63 -1.89", "N -0.59 1.10 -3.68", "N -0.80 -1.79 -4.51", "H 4.23 0.63 -1.53", "N 1.93 -0.34 -4.51"]}, "run_times": ["the ground state of a slab in VASP, in PBEsol and then r²SCAN and then HSE06, with its answer to a field (157 atoms): 839 s on 16 vCPUs (Intel Xeon).", "a core hole of a slab in VASP, in PBEsol and then r²SCAN and then HSE06, 4 runs (157 atoms): 473 to 843 s each on 16 vCPUs (AMD EPYC, Intel Xeon)."]}